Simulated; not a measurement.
{"series": "Permittivity and gap: Ruddlesden–Popper Sr₄Ti₃O₁₀ with 1 La for Sr in 2 formula units, made neutral, in the lowest arrangement found, stress-free", "what_changes": "what makes it neutral", "about": "These values are gathered from the members' own records, and the series may have further members that aren't given here. A pair of members is compared in the methods that have both. The methods disagree on it if two put it in opposite orders, each by more than any stated margin, and it's otherwise too close to tell if one is within that margin. Signs are counted likewise. A percentage is null where the mean size is within the margin. Agreement between methods doesn't show that they're right.", "quantities": [{"quantity": "1000 over the mean static permittivity", "methods_and_checks": ["DFT in VASP at 0 K, in small ordered cells, from structures that the learned potential PET-MAD proposed. Each functional has its own relaxations. A ferroelectric cell's permittivity is that of one frozen domain. So a dopant or strain that makes it more polar can lower it here, and yet raise it at room temperature, by bringing the Curie point nearer. No such permittivity has a check against measurements. Of the checks against measurements that bear on such cells, r²SCAN+rVV10 passed 2 and missed 3, as the members' records say. It missed the check of changes with doping and alloying. A doped cell is one arrangement in one shape of cell, either of which can decide the sign of a change."], "agreement": {"margin": 0.4, "all methods": {"on_each_pair's_order": {"agree": 1, "disagree": 1, "too_close_to_tell": 1}}, "LDA against r²SCAN+rVV10": {"on_each_pair's_order": {"agree": 2, "disagree": 0, "too_close_to_tell": 1}, "mean_difference": 2.3, "mean_absolute_difference_as_percent_of_the_mean_size": 22.3}}}, {"quantity": "the permittivity between fields of ±1 MV/cm along the most polarisable axis", "methods_and_checks": ["DFT in VASP at 0 K, in small ordered cells, from structures that the learned potential PET-MAD proposed. Each functional has its own relaxations. Of the checks against measurements that bear on such cells, r²SCAN+rVV10 passed none and missed 1, as the members' records say. A doped cell is one arrangement in one shape of cell, either of which can decide the sign of a change."], "agreement": {"margin": 3.1, "all methods": {"on_each_pair's_order": {"agree": 1, "disagree": 1, "too_close_to_tell": 1}}, "LDA against r²SCAN+rVV10": {"on_each_pair's_order": {"agree": 2, "disagree": 1}, "mean_difference": -14.5, "mean_absolute_difference_as_percent_of_the_mean_size": 13.0}}}, {"quantity": "the gap, in eV", "methods_and_checks": ["DFT in VASP at 0 K, in small ordered cells, from structures that the learned potential PET-MAD proposed. Each functional has its own relaxations, but for the hybrids and any G₀W₀, which are on the r²SCAN+rVV10 structures. Of the checks against measurements that bear on such cells, HSE06 passed 1 and missed none, as the members' records say. A doped cell is one arrangement in one shape of cell, either of which can decide the sign of a change."], "agreement": {"margin": 0.02, "all methods": {"on_each_pair's_order": {"agree": 2, "disagree": 1}}, "LDA against r²SCAN+rVV10": {"on_each_pair's_order": {"agree": 3, "disagree": 0}, "mean_difference": -0.423, "mean_absolute_difference_as_percent_of_the_mean_size": 18.1}, "HSE06 against r²SCAN+rVV10": {"on_each_pair's_order": {"agree": 3, "disagree": 0}, "mean_difference": 1.13, "mean_absolute_difference_as_percent_of_the_mean_size": 48.4}, "dielectric-dependent hybrid against r²SCAN+rVV10": {"on_each_pair's_order": {"agree": 2, "disagree": 0, "too_close_to_tell": 1}, "mean_difference": 1.25, "mean_absolute_difference_as_percent_of_the_mean_size": 53.5}}}]}